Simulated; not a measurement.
{"series": "Exchange of X in BX3 with H2O, in the gas", "what_changes": "the ligand X", "about": "These values are gathered from the members' own records, and the series may have further members that aren't given here. A pair of members is compared in the methods that have both. The methods disagree on it if two put it in opposite orders, each by more than any stated margin, and it's otherwise too close to tell if one is within that margin. Signs are counted likewise. A percentage is null where the mean size is within the margin. Agreement between methods doesn't show that they're right.", "quantities": [{"quantity": "the reaction's enthalpy at 298 K, in kJ/mol", "methods_and_checks": ["Single points, in Gaussian bases, on PBE0-D3(BJ) structures, with shared vibrational and spin–orbit terms. CCSD(T) is in a triple-zeta basis, with MP2's correction to quadruple zeta. A member may never have been made. The check that follows covers only the members that are marked as within it. On 30 measured exchange enthalpies (nearly all the mean, per ligand, of replacing all of a centre's halides, methyls or hydrides with HF or water), ωB97M-V is off by a mean of 5 kJ/mol (11%), and passes the marks that were set beforehand."], "members": [{"member": "BH3 (X = H)", "note": "It's within the check.", "ωB97M-V": -134.0, "PBE0-D3(BJ)": -132.8, "r²SCAN-D4": -140.7, "ωB97M(2)": -134.1, "CCSD(T)": -132.6}, {"member": "BMe3 (X = Me)", "note": "It's within the check.", "ωB97M-V": -134.8, "PBE0-D3(BJ)": -131.0, "r²SCAN-D4": -137.4, "ωB97M(2)": -136.9, "CCSD(T)": -136.2}, {"member": "BEt3 (X = Et)", "note": "It's within the check.", "ωB97M-V": -133.3, "PBE0-D3(BJ)": -130.4, "r²SCAN-D4": -137.0, "ωB97M(2)": -136.1, "CCSD(T)": -134.9}, {"member": "BF3 (X = F)", "note": "It's within the check.", "ωB97M-V": 9.2, "PBE0-D3(BJ)": 7.7, "r²SCAN-D4": 10.8, "ωB97M(2)": 9.1, "CCSD(T)": 10.0}, {"member": "BCl3 (X = Cl)", "note": "It's within the check.", "ωB97M-V": -58.1, "PBE0-D3(BJ)": -53.4, "r²SCAN-D4": -56.5, "ωB97M(2)": -57.1, "CCSD(T)": -56.9}, {"member": "BBr3 (X = Br)", "note": "It's within the check.", "ωB97M-V": -70.8, "PBE0-D3(BJ)": -63.2, "r²SCAN-D4": -67.9, "ωB97M(2)": -66.4, "CCSD(T)": -65.0}, {"member": "B(NEtMe)3 (X = NEtMe, ethylmethylamido)", "ωB97M-V": -29.0, "PBE0-D3(BJ)": -28.0, "r²SCAN-D4": -32.4, "ωB97M(2)": -28.4, "CCSD(T)": -27.4}, {"member": "B(NEt2)3 (X = NEt2, diethylamido)", "ωB97M-V": -30.4, "PBE0-D3(BJ)": -30.1, "r²SCAN-D4": -34.8, "ωB97M(2)": -30.1, "CCSD(T)": -28.8}, {"member": "B(OMe)3 (X = OMe, methoxo)", "ωB97M-V": 5.7, "PBE0-D3(BJ)": 3.9, "r²SCAN-D4": 4.9, "ωB97M(2)": 6.4, "CCSD(T)": 7.3}, {"member": "B(OEt)3 (X = OEt, ethoxo)", "ωB97M-V": 7.0, "PBE0-D3(BJ)": 5.0, "r²SCAN-D4": 5.5, "ωB97M(2)": 7.3, "CCSD(T)": 8.7}, {"member": "B(OiPr)3 (X = OiPr, isopropoxo)", "ωB97M-V": 8.3, "PBE0-D3(BJ)": 5.7, "r²SCAN-D4": 6.1, "ωB97M(2)": 8.6, "CCSD(T)": 10.0}, {"member": "B(OtBu)3 (X = OtBu, tert-butoxo)", "ωB97M-V": 1.9, "PBE0-D3(BJ)": -1.6, "r²SCAN-D4": -1.6, "ωB97M(2)": 0.8, "CCSD(T)": 2.6}], "agreement": {"margin": 4.0, "all methods": {"on_each_member's_sign": {"agree": 10, "disagree": 0, "too_close_to_tell": 2}, "on_each_pair's_order": {"agree": 55, "disagree": 0, "too_close_to_tell": 11}}, "PBE0-D3(BJ) against ωB97M-V": {"on_each_member's_sign": {"agree": 10, "disagree": 0, "too_close_to_tell": 2}, "on_each_pair's_order": {"agree": 55, "disagree": 0, "too_close_to_tell": 11}, "mean_difference": 0.842, "mean_absolute_difference_as_percent_of_the_mean_size": 5.3, "mean_absolute_difference_in_changes_between_members_as_percent_of_their_mean_size": 5.9}, "r²SCAN-D4 against ωB97M-V": {"on_each_member's_sign": {"agree": 11, "disagree": 0, "too_close_to_tell": 1}, "on_each_pair's_order": {"agree": 55, "disagree": 0, "too_close_to_tell": 11}, "mean_difference": -1.89, "mean_absolute_difference_as_percent_of_the_mean_size": 5.6, "mean_absolute_difference_in_changes_between_members_as_percent_of_their_mean_size": 4.9}, "ωB97M(2) against ωB97M-V": {"on_each_member's_sign": {"agree": 11, "disagree": 0, "too_close_to_tell": 1}, "on_each_pair's_order": {"agree": 55, "disagree": 0, "too_close_to_tell": 11}, "mean_difference": 0.117, "mean_absolute_difference_as_percent_of_the_mean_size": 2.2, "mean_absolute_difference_in_changes_between_members_as_percent_of_their_mean_size": 2.8}, "CCSD(T) against ωB97M-V": {"on_each_member's_sign": {"agree": 11, "disagree": 0, "too_close_to_tell": 1}, "on_each_pair's_order": {"agree": 55, "disagree": 0, "too_close_to_tell": 11}, "mean_difference": 1.26, "mean_absolute_difference_as_percent_of_the_mean_size": 3.4, "mean_absolute_difference_in_changes_between_members_as_percent_of_their_mean_size": 2.8}}}, {"quantity": "the saddle point's enthalpy over the separate reactants at 298 K, in kJ/mol", "methods_and_checks": ["Single points, in Gaussian bases, on PBE0-D3(BJ) structures, with shared vibrational and spin–orbit terms. CCSD(T) is in a triple-zeta basis, with MP2's correction to quadruple zeta. A member may never have been made. The check that follows covers only the members that are marked as within it. A check on 9 measured activation energies (of β-hydride elimination from alkyls of B, Al and Ga, and of the decay of SiH4, Si2H6 and GeH4) missed its marks, as only 5 gave a saddle in PBE0. With ωB97M-V added for such saddles, 9 of the same cases give one, and ωB97M-V is off by a mean of 10 kJ/mol (6.3%), and most on Si2H6, whose saddle lies under its products. Its changes between like molecules are 83% off, and too few are clear for a verdict. Any complex of the two reactants isn't calculated here. Where a Lewis acid meets a base such as NH3 or H2O, the barrier from their complex can be higher by 100 kJ/mol or more."], "members": [{"member": "BH3 (X = H)", "ωB97M-V": 35.1, "PBE0-D3(BJ)": 16.4, "r²SCAN-D4": 12.8, "ωB97M(2)": 38.7, "CCSD(T)": 43.8}, {"member": "BMe3 (X = Me)", "ωB97M-V": 88.0, "PBE0-D3(BJ)": 76.0, "r²SCAN-D4": 72.1, "ωB97M(2)": 90.2, "CCSD(T)": 91.0}, {"member": "BEt3 (X = Et)", "ωB97M-V": 86.9, "PBE0-D3(BJ)": 75.5, "r²SCAN-D4": 71.8, "ωB97M(2)": 88.4, "CCSD(T)": 88.5}, {"member": "BF3 (X = F)", "ωB97M-V": 61.5, "PBE0-D3(BJ)": 57.0, "r²SCAN-D4": 51.5, "ωB97M(2)": 67.4, "CCSD(T)": 71.0}, {"member": "BCl3 (X = Cl)", "ωB97M-V": 37.9, "PBE0-D3(BJ)": 29.7, "r²SCAN-D4": 24.7, "ωB97M(2)": 44.1, "CCSD(T)": 45.7}, {"member": "BBr3 (X = Br)", "ωB97M-V": 27.3, "PBE0-D3(BJ)": 18.8, "r²SCAN-D4": 13.5, "ωB97M(2)": 33.2, "CCSD(T)": 34.5}, {"member": "B(NEtMe)3 (X = NEtMe, ethylmethylamido)", "ωB97M-V": 98.9, "PBE0-D3(BJ)": 96.6, "r²SCAN-D4": 89.9, "ωB97M(2)": 102.8, "CCSD(T)": 103.0}, {"member": "B(NEt2)3 (X = NEt2, diethylamido)", "ωB97M-V": 99.6, "PBE0-D3(BJ)": 97.7, "r²SCAN-D4": 91.4, "ωB97M(2)": 104.6, "CCSD(T)": 105.1}, {"member": "B(OMe)3 (X = OMe, methoxo)", "ωB97M-V": 91.2, "PBE0-D3(BJ)": 85.0, "r²SCAN-D4": 81.9, "ωB97M(2)": 95.8, "CCSD(T)": 96.6}, {"member": "B(OEt)3 (X = OEt, ethoxo)", "ωB97M-V": 90.0, "PBE0-D3(BJ)": 84.5, "r²SCAN-D4": 81.5, "ωB97M(2)": 94.7, "CCSD(T)": 95.7}, {"member": "B(OiPr)3 (X = OiPr, isopropoxo)", "ωB97M-V": 89.1, "PBE0-D3(BJ)": 84.2, "r²SCAN-D4": 80.8, "ωB97M(2)": 94.0, "CCSD(T)": 94.6}, {"member": "B(OtBu)3 (X = OtBu, tert-butoxo)", "ωB97M-V": 92.2, "PBE0-D3(BJ)": 88.8, "r²SCAN-D4": 84.4, "ωB97M(2)": 97.6}], "agreement": {"margin": 4.0, "all methods": {"on_each_member's_sign": {"agree": 12, "disagree": 0}, "on_each_pair's_order": {"agree": 51, "disagree": 0, "too_close_to_tell": 15}}, "PBE0-D3(BJ) against ωB97M-V": {"on_each_member's_sign": {"agree": 12, "disagree": 0}, "on_each_pair's_order": {"agree": 51, "disagree": 0, "too_close_to_tell": 15}, "mean_difference": -7.29, "mean_absolute_difference_as_percent_of_the_mean_size": 9.7, "mean_absolute_difference_in_changes_between_members_as_percent_of_their_mean_size": 18.8}, "r²SCAN-D4 against ωB97M-V": {"on_each_member's_sign": {"agree": 12, "disagree": 0}, "on_each_pair's_order": {"agree": 51, "disagree": 0, "too_close_to_tell": 15}, "mean_difference": -11.8, "mean_absolute_difference_as_percent_of_the_mean_size": 15.8, "mean_absolute_difference_in_changes_between_members_as_percent_of_their_mean_size": 16.6}, "ωB97M(2) against ωB97M-V": {"on_each_member's_sign": {"agree": 12, "disagree": 0}, "on_each_pair's_order": {"agree": 52, "disagree": 0, "too_close_to_tell": 14}, "mean_difference": 4.48, "mean_absolute_difference_as_percent_of_the_mean_size": 6.0, "mean_absolute_difference_in_changes_between_members_as_percent_of_their_mean_size": 5.8}, "CCSD(T) against ωB97M-V": {"on_each_member's_sign": {"agree": 11, "disagree": 0}, "on_each_pair's_order": {"agree": 44, "disagree": 0, "too_close_to_tell": 11}, "mean_difference": 5.82, "mean_absolute_difference_as_percent_of_the_mean_size": 7.9, "mean_absolute_difference_in_changes_between_members_as_percent_of_their_mean_size": 9.2}}}]}